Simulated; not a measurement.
{"formula": "HfTaMoO6", "space_group": "P-31c", "property": "lattice thermal conductivity", "of": {"temperature_K": 600}, "method": {"name": "the phonons' Boltzmann equation with three-phonon, four-phonon and isotope scattering but none by spins, and wave-like tunnelling between branches, on forces from r²SCAN+U", "program": "The DFT code, phono3py 4.13 and FourPhonon 1.3, with our own scripts for the force constants", "known_error": "In our test of r²SCAN near 300 K on 7 crystals with such strongly damped phonons, it was typically a factor of 1.4 from the measured value, and mostly too low. None of those was a metal or a magnet, or held hydrogen."}, "notes": ["The crystal is taken as perfectly ordered, and any mixing of its elements on one kind of site, as in a solid solution, would usually lower the conductivity, and greatly if their masses differ widely.", "The conductivity is a mean over directions, for the perfect lattice as it is at 0 K, whether or not that survives to this temperature.", "The force constants were fitted to the forces in 78 randomly displaced supercells, with Born charges found by perturbation theory with PBEsol+U, on the crystal as relaxed in that, with a U of 4.38 eV on Mo.", "The forces are those of the antiferromagnetic state that was calculated, at 0 K. Heat that the spins carry is left out, and so is their scattering of phonons. That scattering would lower the lattice's part, above all where the spins are disordered. In our test at 300 K, MnF₂, MnO and MnTe, and NiO and Fe₂O₃ with a U, came out at 0.7 to 1.4 times their measured conductivities, but Cr₂O₃ at 3.4 times.", "The strongest bonds set the cubic forces' share, which says little of a loosely held atom.", "The carriers' medians are weighted by the heat that each mode carries, and that of the free path needn't be the product of the other two. These medians follow whichever modes still carry the heat, so more scattering can raise them.", "Branches are counted from the lowest at each wavevector.", "The phonons' mesh has 405 wavevectors, and a listed mode's share of the heat is that of all its equivalent wavevectors together. The modes nearest Γ also stand for the longer waves that the mesh misses, so their shares, and those of the lowest frequencies, depend on the mesh.", "Tunnelling between branches is in the conductivity, and is left out of the shares of the heat and of the medians.", "The heat capacity and the diffusivity too are the vibrations' alone.", "Wavevectors q are in the reciprocal axes of the conventional cell.", "The values leave out spin–orbit coupling.", "The remaining notes are on the crystal's structure and ground state.", "The gap in r²SCAN+U may be too narrow, but a U on Mo or W can also open a gap in a crystal that is really a metal.", "r²SCAN+U can choose the wrong magnetic order, or give one to a crystal that really has none."], "caution": "Some of these results are doubtful; see the notes after them.", "structure": {"cell": {"a": 5.299, "c": 8.931}, "sites": [["Hf", "2c", "1/3", "2/3", 0.25], ["Ta", "2d", "2/3", "1/3", 0.25], ["Mo", "2b", 0, 0, 0], ["O", "12i", 0.0133, 0.3513, 0.6314]], "relaxed_in": "r²SCAN+U (U = 2.7 eV on Mo)", "starting_structure": "a calculated one from the Alexandria database"}, "values": {"conductivity_W_per_m_K": 5.4, "conductivity_by_axis_W_per_m_K": {"a": 6.0, "b": 6.0, "c": 4.3}, "isotopically_pure_conductivity_W_per_m_K": 5.5, "conductivity_in_100_nm_grains_W_per_m_K": 3.7, "conductivity_by_axis_within_one_100_nm_grain_W_per_m_K": {"a": 4.1, "b": 4.1, "c": 3.0}, "frequency_below_which_heat_is_carried_in_100_nm_grains_cm-1": {"50%": 88, "90%": 267}, "percent_of_heat_by_the_lowest_three_branches_in_100_nm_grains": 33, "lattice_thermal_diffusivity_mm2_per_s": 1.7, "isochoric_heat_capacity_MJ_per_m3_K": 3.17, "heat_carriers": {"median_free_path_nm": 40, "median_speed_km_per_s": 2.9, "median_lifetime_ps": 7.9, "percent_of_heat_capacity_that_carries_half_the_heat": 0.47}, "frequency_below_which_heat_is_carried_cm-1": {"50%": 56, "90%": 212}, "percent_of_heat_by_frequency_cm-1": {"0 to 50": 37, "50 to 100": 33, "100 to 150": 13, "150 to 200": 5, "200 to 250": 4, "250 to 300": 2, "over 300": 5}, "percent_of_heat_by_branch": {"1": 26, "2": 15, "3": 5, "4": 15, "5": 4, "6": 2, "7 to 54": 33}, "modes_that_carry_the_most_heat": [{"branch": 4, "at": "q = (1/9, 0, 0)", "equivalent_wavevectors": 6, "frequency_cm-1": 54, "speed_km_per_s": 6.5, "lifetime_ps": 21, "percent_of_heat": 9.2}, {"branch": 1, "at": "q = (1/9, 0, 1/5)", "equivalent_wavevectors": 12, "frequency_cm-1": 32, "speed_km_per_s": 2.9, "lifetime_ps": 58, "percent_of_heat": 8.9}, {"branch": 1, "at": "q = (1/9, 0, 0)", "equivalent_wavevectors": 6, "frequency_cm-1": 25, "speed_km_per_s": 3.0, "lifetime_ps": 69, "percent_of_heat": 6.5}, {"branch": 2, "at": "q = (1/9, 0, 1/5)", "equivalent_wavevectors": 12, "frequency_cm-1": 37, "speed_km_per_s": 3.2, "lifetime_ps": 24, "percent_of_heat": 4.5}, {"branch": 4, "at": "q = (1/9, 0, 1/5)", "equivalent_wavevectors": 12, "frequency_cm-1": 66, "speed_km_per_s": 5.5, "lifetime_ps": 7.6, "percent_of_heat": 4.2}, {"branch": 2, "at": "q = (1/9, 0, 0)", "equivalent_wavevectors": 6, "frequency_cm-1": 30, "speed_km_per_s": 3.6, "lifetime_ps": 28, "percent_of_heat": 3.8}, {"branch": 3, "at": "q = (0, 0, 1/5)", "equivalent_wavevectors": 2, "frequency_cm-1": 35, "speed_km_per_s": 4.6, "lifetime_ps": 41, "percent_of_heat": 3.2}, {"branch": 1, "at": "q = (1/9, 0, 2/5)", "equivalent_wavevectors": 12, "frequency_cm-1": 48, "speed_km_per_s": 2.6, "lifetime_ps": 27, "percent_of_heat": 2.6}], "heat_capacity_weighted_anharmonic_linewidth_percent_of_frequency": 4.2, "cubic_forces_at_classical_thermal_displacements_percent_of_harmonic": 20, "four_phonon_percent_of_heat_carrying_phonons_scattering": 9, "tunnelling_percent_of_conductivity": 11}, "ground_state": {"method": "r²SCAN+U", "program": "dft", "energy_above_hull_meV_per_atom": 101, "magnetic_order": "antiferromagnetic"}, "notes_on_the_results": {"notes": ["The conductivity would be 9% higher without four-phonon scattering, and unchanged in the relaxation-time approximation.", "Our own correction for the longest sound waves, which phono3py's mesh samples poorly, gives 16% of the conductivity.", "The grains' walls are taken to scatter every phonon. The conductivity in grains includes 0.62 W/(m K) of tunnelling, which was calculated again with the walls' scattering added to the modes' widths. The values by axis within one grain include tunnelling.", "Tunnelling isn't calculated again for the mean values without four-phonon scattering and with one isotope of each element, but is held at 0.62 W/(m K).", "By the fitted force constants, the lowest optical mode at Γ is 45 cm⁻¹, moving the atoms mostly along c, with 62% of its kinetic energy on Hf and 36% on Ta; and the lowest mode of the waves that double the cell, at A, is 59 cm⁻¹, moving the atoms mostly along c, with 69% of its kinetic energy on Hf and 29% on Ta. A mode can be low because its atoms are heavy, so these shares needn't show which atom is held most loosely.", "At 600 K its phonons are strongly damped. Heat then also shifts their frequencies, which is left out, and can change the value by a third or more.", "A separate calculation of its harmonic spectrum, by frozen waves, found no imaginary mode at its own wavevectors."]}, "run_times": {"this_property": ["Drawing of randomly displaced supercells: 2 s on 4 vCPUs (AMD EPYC).", "r²SCAN+U single point, 82 runs (spin-polarised): from 15 s (54 atoms, 6 k-points) to 58 s (90 atoms, 2×2×2 k-mesh) on 16 vCPUs, summing to 39 min.", "PBEsol+U single point (18 atoms, 48 k-points, spin-polarised): 35 s on 4 vCPUs (Intel Xeon).", "PBEsol+U single point (18 atoms, 245 k-points, spin-polarised): 11 s on 16 vCPUs (AMD EPYC).", "PBEsol+U relaxation (18 atoms, 48 k-points, spin-polarised, 5 steps): 8 s on 16 vCPUs (AMD EPYC).", "PBEsol+U single point with band energies, 3 runs (18 atoms, 245 k-points, spin-polarised): from 15 s (bands at 42 k-points) to 17 s (bands at 74 k-points) on 16 vCPUs (AMD EPYC), summing to 48 s.", "PBEsol+U DFPT permittivity and Born charges with their ground state (18 atoms, 75 k-points, further k-points of its own for the field's response, spin-polarised): 36 s on 16 vCPUs (AMD EPYC).", "phono3py and FourPhonon, phonon Boltzmann transport with three-phonon scattering and randomly sampled four-phonon processes, after a fit of force constants to given forces (18 atoms, 405 three-phonon q-points): 5.6 min on 16 vCPUs (AMD EPYC).", "Together these used 12 vCPU-hours."]}}